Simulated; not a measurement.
{"material": "amorphous Co₅₉B₃₅Sc₆", "nominal_atomic_percent": {"B": 35.0, "Co": 59.0, "Sc": 6.0}, "how_its_cells_were_made": "The learned potential PET-OMat-S 1.0 cooled 4 melts of about 100 atoms (starting temperature 2400 to 2600 K) at 65 to 71 K/ps, with its pressure corrected to DFT's, to 45% of their starting temperature, and then to 300 K in a few ps. VASP, in r²SCAN at one k-point, with collinear spin from a ferromagnetic start, then relaxed each glass's atoms and volume at 0 K. So fast a quench leaves more disorder than a real glass has, and the composition may really crystallise or unmix.", "cell": "Number 1 of 4. One cell's values scatter about the glass's.", "atoms_in_the_cell": {"B": 35, "Co": 59, "Sc": 6}, "structure": {"method": "A learned potential's quench, relaxed in r²SCAN by VASP.", "cubic_cell_side_angstrom": 9.821, "positions_angstrom": {"B": [[4.69, 1.39, 3.6], [3.42, 7.09, 4.0], [7.31, 7.83, 0.49], [5.62, 5.63, 7.97], [0.37, 9.38, 8.8], [3.42, 1.4, 0.58], [0.37, 5.67, 6.72], [9.66, 1.33, 8.82], [5.24, 3.12, 0.61], [7.93, 4.1, 9.59], [5.6, 8.25, 1.13], [7.28, 1.12, 1.18], [2.98, 3.96, 2.89], [7.41, 1.86, 6.73], [1.74, 9.64, 4.39], [6.0, 2.55, 7.47], [9.36, 6.32, 8.13], [7.27, 8.11, 8.45], [2.06, 9.05, 8.73], [0.47, 3.97, 6.58], [6.94, 3.74, 3.19], [3.12, 3.03, 7.79], [4.14, 2.02, 6.67], [9.53, 5.81, 2.8], [0.11, 3.12, 5.16], [5.2, 5.74, 6.14], [4.36, 7.01, 1.09], [1.03, 4.2, 0.11], [8.61, 9.49, 3.49], [0.82, 1.79, 2.03], [6.27, 6.38, 4.95], [9.2, 6.88, 4.16], [0.65, 6.89, 5.45], [2.09, 1.53, 4.49], [2.48, 6.73, 1.34]], "Co": [[5.78, 9.6, 4.33], [2.2, 2.94, 1.13], [4.82, 3.35, 2.48], [1.14, 8.27, 0.84], [9.08, 5.38, 0.84], [2.87, 0.93, 7.89], [7.11, 3.03, 1.27], [6.56, 9.61, 9.69], [3.59, 0.51, 5.31], [5.48, 7.32, 9.18], [2.08, 4.78, 7.68], [4.67, 7.71, 5.37], [0.01, 8.63, 4.77], [7.62, 5.61, 3.71], [4.65, 4.0, 6.93], [9.09, 7.8, 9.35], [1.43, 5.04, 2.04], [8.74, 1.52, 2.61], [8.99, 3.87, 2.7], [6.45, 7.17, 6.86], [5.56, 4.52, 4.48], [8.38, 9.8, 7.89], [7.88, 0.34, 5.46], [2.93, 1.47, 2.71], [5.21, 1.2, 1.4], [3.68, 2.88, 4.59], [1.9, 2.53, 6.19], [1.55, 0.74, 0.33], [1.38, 7.12, 3.18], [7.56, 1.99, 8.85], [0.06, 5.06, 4.73], [4.11, 9.53, 9.57], [8.93, 0.17, 0.59], [4.63, 2.15, 8.86], [6.58, 1.7, 3.29], [9.33, 2.19, 6.95], [7.46, 7.96, 4.54], [1.36, 2.68, 8.62], [0.12, 1.19, 4.69], [0.72, 9.68, 2.63], [0.96, 0.01, 6.76], [5.55, 7.37, 3.14], [9.48, 2.73, 0.53], [8.71, 7.82, 6.74], [1.22, 7.38, 7.48], [2.32, 8.04, 5.29], [1.15, 6.13, 9.57], [8.8, 7.66, 2.15], [8.01, 2.82, 4.76], [1.3, 3.1, 3.56], [3.05, 7.49, 9.38], [9.51, 4.41, 8.4], [6.97, 9.24, 2.28], [3.79, 6.38, 7.43], [5.78, 2.09, 5.49], [3.69, 5.82, 2.63], [7.52, 6.0, 8.84], [6.14, 3.98, 8.93], [3.39, 8.59, 7.23]], "Sc": [[7.55, 4.63, 6.53], [3.66, 4.85, 9.71], [6.32, 5.53, 1.42], [5.68, 9.78, 7.23], [3.48, 8.93, 2.43], [2.59, 5.16, 5.18]]}}, "density": {"method": "The volume that VASP's r²SCAN gave after the learned potential's quench.", "known_error": "Against 31 measured amorphous metals it was 3% high on average, and its root-mean-square error in a change was 9%.", "g_per_cm3": 7.23}}